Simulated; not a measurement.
{"material": "amorphous SiO₂/largely crystalline HfO₂ with an oxide layer of 75% La and 25% Nb", "family": "dipole layers between amorphous silica and largely crystalline hafnia", "design": {"dopant": "Nb", "codopant": "La", "share": 75}, "added_cations_1e14_per_cm2": {"La": 5.44, "Nb": 1.81}, "method": "Learned potentials made this structure. NEP89 quenched the two films, and PET-MAD relaxed them, and then, with every mass set to 25 u, melted the middle of the stack at 5000 K, held it at 3200 K for 4.5 ps, cooled it to 1400 K in 9 ps and then to 100 K, and relaxed it. r²SCAN at 500 eV (PAW, Γ point, dipole correction) then relaxed it for up to 12 steps, towards 0.12 eV/Å. Atoms tagged 0 stayed where the potentials put them, and those tagged 2 moved as one body. The undoped stacks' and crystalline oxides' values were calculated beforehand in the DFT code, with the same PAW files. A threshold shift is the vacuum step of a blank, which is the same stack with a layer of HfO₂, less this stack's.", "check_against_measurements": "This method missed its check: for six elements, differences between mean shifts were 0.32 V off, where 0.25 was allowed and predicting no change gives 0.44. That supports a large change's direction, and not its size. The other quantities are unchecked. No measured shift was compared for Nb.", "limits": "There is no silicon channel, gate metal or fixed charge, and the layer was put at the interface by hand. The potentials have no explicit long-range electrostatics. PET-MAD's energies favour large dipoles more than r²SCAN's do, so it probably exaggerates differences between layers. The slab's free faces can set its gap. The melt's height is fixed by an assumed volume for each oxide, which the added thickness mostly repeats.", "note": "This is one small glass. Its step scatters from glass to glass by 0.6 to 1.2 V, depending on the layer, so only the mean of many is a prediction. A state's shares are as the DFT code divides it among the atoms, and another division would give other shares.", "zero_of_the_shifts": "The blank only adds HfO₂ to HfO₂, which should shift nothing, yet its vacuum step lies 0.26 ± 0.05 V from that of the stack with no layer, for an unknown cause. So the zero of these shifts is unsure by about that much, and those from the blank were mostly more negative than the measured ones.", "threshold_shift_of_all_cells_V": {"mean": -0.548, "standard_error": 0.065, "cells": 128, "mean_from_the_stack_with_no_layer": -0.283}, "r2SCAN": {"vacuum_step_hafnia_less_silica_eV": -0.533, "slab_gap_eV": 3.447, "highest_filled_state_shares": {"O": 0.94, "Si": 0.0, "Hf": 0.05, "La": 0.0, "Nb": 0.01}, "lowest_empty_state_shares": {"O": 0.31, "Si": 0.02, "Hf": 0.0, "La": 0.09, "Nb": 0.58}, "threshold_shift_V": -0.418, "largest_force_left_eV_per_angstrom": 0.092, "dopants": {"La": {"effective_coordination_number": 5.35, "oxygen_bond_angstrom": 2.42, "share_of_its_oxygens_on_Si": 0.56, "share_of_its_oxygens_on_Hf": 0.4}, "Nb": {"effective_coordination_number": 4.28, "oxygen_bond_angstrom": 1.889, "share_of_its_oxygens_on_Si": 0.33, "share_of_its_oxygens_on_Hf": 0.33}}, "Si_O_Si_bridges": 40, "oxygens_on_one_Si": 16, "O_O_bonds": 0}, "structure_from_the_learned_potentials": {"cell_angstrom": [10.5, 10.5, 30.0], "elements": "O O O O Si O O Si O O O Si O O Si O O Si O O O O O O O O O O Si O Si O Si O O Si O Si O O O O Si O Si O O Si O O Si Si Si O O Si O O O O O Si Si O Si Si O Si Si Si O O O O O O O O O O Hf Hf Hf Hf Hf O Hf O O Hf Hf O O O O O O O O Hf O O O Hf Hf O Hf O O Hf Hf O Hf O O Hf O O O O O O Hf O O Hf Hf Hf O O Hf Hf Hf O Hf O O O O O O O O O O La La O O La La Nb O O O O La O O O O O Nb La O O", "tags": "0100001010110000100011001011011001110111011010101010100011111110001101102121212122212111221212222211221212211112222121111221121121112222111112211111111111111111111111", "positions_angstrom": [[1.927, 1.31, 7.809], [6.488, 4.773, 10.582], [3.949, 4.829, 6.038], [0.362, 1.265, 5.688], [1.901, 1.433, 6.177], [4.692, 8.739, 5.554], [8.866, 5.345, 11.31], [2.369, 4.428, 6.168], [7.728, 0.293, 18.917], [0.579, 6.617, 7.612], [0.814, 5.732, 12.199], [3.157, 6.228, 14.99], [9.398, 4.539, 7.389], [5.057, 4.369, 8.239], [8.849, 8.543, 6.234], [2.846, 0.21, 5.662], [8.588, 9.513, 10.095], [0.757, 1.27, 8.926], [10.086, 7.746, 5.513], [2.122, 8.178, 6.033], [4.449, 0.564, 11.397], [6.925, 1.546, 11.254], [7.41, 8.107, 5.601], [7.438, 3.297, 8.615], [4.002, 2.196, 14.724], [5.612, 6.641, 6.848], [5.901, 9.336, 12.471], [9.889, 8.778, 12.634], [5.364, 5.053, 6.808], [10.479, 0.011, 15.917], [3.039, 3.466, 14.921], [6.166, 9.104, 7.672], [8.04, 3.655, 7.137], [1.808, 3.628, 13.809], [0.232, 5.063, 9.717], [8.729, 8.051, 9.407], [9.86, 1.13, 8.121], [9.606, 7.548, 16.82], [2.502, 3.519, 16.461], [0.461, 2.5, 9.895], [2.357, 2.89, 5.615], [7.524, 7.046, 9.823], [7.363, 6.055, 11.136], [6.804, 4.389, 6.327], [1.157, 9.463, 16.113], [1.598, 4.3, 7.624], [3.158, 9.111, 12.34], [5.981, 8.136, 6.364], [5.056, 2.679, 9.966], [1.528, 5.65, 5.414], [5.583, 1.224, 10.409], [9.491, 1.085, 6.534], [6.013, 3.808, 9.377], [8.904, 10.156, 6.082], [3.611, 9.394, 7.86], [0.962, 7.053, 6.095], [3.623, 6.696, 16.494], [10.078, 7.472, 10.241], [7.011, 6.664, 12.526], [0.912, 10.428, 9.906], [3.917, 4.836, 14.658], [4.564, 9.396, 11.596], [3.253, 8.938, 13.973], [8.875, 8.168, 7.808], [4.966, 9.235, 8.751], [0.256, 5.11, 8.127], [3.733, 7.393, 14.05], [0.818, 4.945, 13.712], [3.306, 9.262, 6.261], [10.332, 6.012, 10.967], [4.662, 8.54, 10.176], [8.444, 2.309, 6.314], [2.45, 6.529, 24.524], [2.343, 0.064, 20.85], [2.446, 1.28, 24.527], [6.336, 2.176, 17.065], [5.948, 8.969, 24.583], [9.392, 0.214, 20.979], [4.195, 1.319, 22.573], [8.794, 8.804, 17.498], [9.449, 5.158, 23.053], [4.199, 2.573, 24.157], [0.7, 7.821, 24.155], [9.629, 4.155, 18.621], [7.697, 7.822, 24.155], [0.486, 0.106, 18.935], [0.931, 6.417, 20.351], [0.366, 8.272, 19.922], [7.698, 1.322, 22.572], [0.699, 2.571, 24.156], [0.622, 1.584, 20.327], [2.449, 8.97, 24.587], [9.248, 6.142, 17.594], [0.7, 4.043, 22.767], [0.694, 1.321, 22.571], [2.449, 3.721, 24.585], [9.447, 6.526, 24.525], [7.696, 6.572, 22.57], [5.55, 8.888, 17.397], [2.188, 9.38, 19.159], [5.947, 6.528, 24.525], [9.449, 3.717, 24.578], [2.672, 7.464, 19.489], [2.451, 10.408, 23.058], [9.317, 9.406, 19.38], [5.948, 1.28, 24.527], [5.948, 5.158, 23.054], [6.094, 6.87, 18.818], [9.297, 2.694, 20.213], [7.565, 6.19, 20.262], [4.159, 1.4, 20.35], [7.698, 9.295, 22.767], [5.948, 10.408, 23.057], [9.449, 8.966, 24.578], [5.949, 3.72, 24.582], [7.631, 1.544, 20.519], [4.196, 6.57, 22.568], [9.016, 3.395, 16.9], [7.854, 8.222, 20.115], [4.131, 4.869, 18.845], [5.932, 5.359, 21.003], [4.198, 4.043, 22.768], [4.198, 7.82, 24.155], [4.053, 2.308, 18.419], [9.15, 7.272, 15.296], [7.699, 2.573, 24.156], [6.031, 9.089, 19.408], [5.816, 3.645, 18.301], [4.198, 9.293, 22.768], [2.517, 5.391, 21.018], [2.451, 3.68, 18.456], [4.228, 6.347, 20.354], [9.45, 10.408, 23.055], [0.702, 9.294, 22.768], [2.449, 5.158, 23.055], [7.698, 4.044, 22.766], [6.0, 0.139, 20.928], [4.162, 10.281, 19.086], [5.932, 2.574, 20.155], [9.511, 5.572, 20.675], [0.977, 5.178, 18.782], [9.449, 1.276, 24.528], [0.698, 6.569, 22.57], [1.555, 6.005, 14.74], [7.296, 0.237, 14.833], [4.5, 0.587, 16.751], [5.744, 1.138, 13.543], [7.595, 4.488, 19.079], [0.639, 2.697, 18.57], [8.572, 1.024, 16.623], [8.158, 5.109, 15.515], [5.474, 6.947, 16.921], [2.45, 2.587, 20.36], [6.078, 5.076, 16.852], [2.381, 9.896, 17.143], [9.807, 4.52, 13.991], [7.702, 8.532, 13.866], [4.307, 9.969, 14.618], [6.492, 7.167, 15.442], [1.811, 9.103, 14.665], [4.981, 8.14, 20.659], [0.662, 8.068, 16.874], [10.072, 9.918, 11.265], [9.029, 2.83, 10.91], [9.637, 0.984, 12.041], [5.54, 0.235, 9.167]]}, "structure_after_r2SCAN": {"cell_angstrom": [10.5, 10.5, 30.0], "elements": "O O O O Si O O Si O O O Si O O Si O O Si O O O O O O O O O O Si O Si O Si O O Si O Si O O O O Si O Si O O Si O O Si Si Si O O Si O O O O O Si Si O Si Si O Si Si Si O O O O O O O O O O Hf Hf Hf Hf Hf O Hf O O Hf Hf O O O O O O O O Hf O O O Hf Hf O Hf O O Hf Hf O Hf O O Hf O O O O O O Hf O O Hf Hf Hf O O Hf Hf Hf O Hf O O O O O O O O O O La La O O La La Nb O O O O La O O O O O Nb La O O", "tags": "0100001010110000100011001011011001110111011010101010100011111110001101102121212122212111221212222211221212211112222121111221121121112222111112211111111111111111111111", "positions_angstrom": [[1.927, 1.31, 7.809], [6.378, 4.787, 10.551], [3.949, 4.829, 6.038], [0.362, 1.265, 5.688], [1.901, 1.433, 6.177], [4.692, 8.739, 5.554], [8.778, 5.325, 11.11], [2.369, 4.428, 6.168], [7.187, -0.117, 18.79], [0.579, 6.617, 7.612], [0.642, 5.597, 12.181], [2.782, 5.913, 14.886], [9.398, 4.539, 7.389], [5.057, 4.369, 8.239], [8.849, 8.543, 6.234], [2.846, 0.21, 5.662], [8.6, 9.536, 10.086], [0.757, 1.27, 8.926], [10.086, 7.746, 5.513], [2.122, 8.178, 6.033], [4.353, 0.478, 11.374], [6.822, 1.538, 11.451], [7.41, 8.107, 5.601], [7.438, 3.297, 8.615], [3.559, 1.847, 14.676], [5.612, 6.641, 6.848], [5.783, 9.228, 12.458], [9.845, 8.592, 12.549], [5.364, 5.053, 6.808], [10.061, -0.397, 15.644], [2.611, 3.132, 14.844], [6.166, 9.104, 7.672], [8.04, 3.655, 7.137], [1.432, 3.324, 13.679], [0.304, 5.059, 9.705], [8.682, 8.073, 9.399], [9.86, 1.13, 8.121], [9.308, 7.219, 16.69], [1.997, 3.196, 16.348], [0.399, 2.456, 9.953], [2.357, 2.89, 5.615], [7.434, 7.117, 9.815], [7.285, 6.042, 11.064], [6.804, 4.389, 6.327], [0.806, 9.159, 15.934], [1.598, 4.3, 7.624], [3.052, 8.954, 12.263], [5.981, 8.136, 6.364], [5.08, 2.605, 9.928], [1.528, 5.65, 5.414], [5.567, 1.18, 10.49], [9.491, 1.085, 6.534], [6.008, 3.769, 9.36], [8.904, 10.156, 6.082], [3.611, 9.394, 7.86], [0.962, 7.053, 6.095], [3.276, 6.452, 16.345], [10.03, 7.444, 10.183], [6.979, 6.574, 12.501], [0.919, 10.404, 9.878], [3.515, 4.495, 14.596], [4.467, 9.299, 11.553], [3.033, 8.62, 13.874], [8.875, 8.168, 7.808], [4.966, 9.235, 8.751], [0.256, 5.11, 8.127], [3.339, 7.022, 13.857], [0.497, 4.68, 13.586], [3.306, 9.262, 6.261], [10.26, 5.981, 10.9], [4.6, 8.476, 10.128], [8.444, 2.309, 6.314], [1.872, 6.11, 24.392], [1.743, -0.33, 20.691], [1.868, 0.861, 24.394], [5.89, 1.876, 16.945], [5.369, 8.55, 24.45], [8.85, -0.179, 20.846], [3.616, 0.9, 22.44], [8.441, 8.459, 17.314], [8.87, 4.739, 22.92], [3.62, 2.153, 24.024], [0.121, 7.402, 24.022], [9.129, 3.855, 18.508], [7.118, 7.403, 24.022], [-0.091, -0.224, 18.751], [0.403, 6.059, 20.245], [-0.138, 7.904, 19.726], [7.119, 0.903, 22.439], [0.12, 2.152, 24.023], [0.07, 1.2, 20.192], [1.87, 8.551, 24.454], [8.878, 5.825, 17.436], [0.121, 3.624, 22.634], [0.116, 0.902, 22.438], [1.87, 3.302, 24.452], [8.868, 6.107, 24.392], [7.117, 6.152, 22.437], [5.152, 8.564, 17.329], [1.624, 9.018, 18.992], [5.368, 6.109, 24.392], [8.87, 3.298, 24.445], [2.2, 7.152, 19.458], [1.872, 9.989, 22.925], [8.788, 9.022, 19.24], [5.369, 0.86, 24.394], [5.369, 4.739, 22.921], [5.592, 6.485, 18.681], [8.73, 2.305, 20.041], [6.988, 5.823, 20.186], [3.633, 1.02, 20.221], [7.119, 8.876, 22.634], [5.37, 9.989, 22.924], [8.87, 8.547, 24.445], [5.37, 3.301, 24.449], [7.094, 1.149, 20.391], [3.617, 6.15, 22.435], [8.569, 3.155, 16.731], [7.38, 7.822, 19.962], [3.611, 4.504, 18.697], [5.367, 4.896, 20.862], [3.619, 3.624, 22.635], [3.619, 7.401, 24.022], [3.543, 1.934, 18.305], [8.965, 6.917, 15.137], [7.12, 2.153, 24.023], [5.528, 8.712, 19.35], [5.332, 3.333, 18.162], [3.62, 8.874, 22.635], [1.97, 4.987, 20.882], [1.94, 3.302, 18.35], [3.697, 5.955, 20.237], [8.871, 9.989, 22.922], [0.123, 8.875, 22.636], [1.87, 4.738, 22.922], [7.119, 3.625, 22.633], [5.452, -0.239, 20.812], [3.645, 9.854, 19.028], [5.42, 2.185, 19.996], [8.974, 5.209, 20.527], [0.49, 4.828, 18.682], [8.87, 0.857, 24.395], [0.119, 6.15, 22.438], [1.168, 5.669, 14.718], [7.119, 0.062, 14.791], [4.112, 0.216, 16.714], [5.464, 0.925, 13.619], [7.09, 4.171, 18.935], [0.095, 2.351, 18.437], [8.324, 0.765, 16.612], [7.787, 4.876, 15.35], [5.144, 6.652, 16.769], [1.907, 2.183, 20.225], [5.685, 4.769, 16.68], [1.922, 9.688, 17.025], [9.46, 4.188, 13.63], [7.661, 8.418, 13.841], [4.109, 9.564, 14.607], [6.286, 6.944, 15.381], [1.577, 8.825, 14.541], [4.697, 7.625, 20.665], [0.362, 7.772, 16.767], [10.114, 9.813, 11.259], [9.097, 2.788, 11.23], [9.667, 0.818, 12.13], [5.616, 0.17, 9.258]]}, "run_times": ["melt and quench of 2 cells with the learned potential PET-MAD, 64 runs (166 atoms): 2,450 to 6,468 s each on 4 vCPUs (AMD EPYC, Intel Xeon).", "r²SCAN relaxation, 128 runs (166 atoms): 124 to 1,191 s each on 16 vCPUs (AMD EPYC, Intel Xeon).", "HSE06 single point, 4 runs (166 atoms): 526 to 824 s each on 16 vCPUs (AMD EPYC, Intel Xeon)."]}